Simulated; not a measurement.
{"formula": "WPt12Sn3", "space_group": "P4/mmm", "property": "plasma frequency and Fermi velocity", "method": {"name": "r²SCAN", "program": "The DFT code and BoltzTraP2 26.3.1", "known_error": "In our tests on 28 metals, its plasma frequencies missed the measured ones by 13% in the median and were mostly too high, most of all in the magnets Fe and FeSn, at 1.7 and 2.6 times the measured."}, "notes": ["BoltzTraP2 interpolated the bands from 1309 irreducible k-points. The sums over the Fermi surface are at 300 K, without spin–orbit coupling. The plasma frequency is Drude's, unscreened. All electrons are taken to have one mean free path λ, which isn't calculated. Correlations that make electrons heavier are left out.", "These are the figures of the magnetic order that is given, and can change much with that order.", "The remaining notes are on the crystal's structure and ground state.", "r²SCAN can give a metal moments that are too large, or that the real one lacks, and can choose the wrong order."], "caution": "The crystal's structure or ground state is in some doubt; see the notes after the results.", "structure": {"cell": {"a": 3.996, "c": 16.133}, "sites": [["W", "1a", 0, 0, 0], ["Pt", "1c", 0.5, 0.5, 0], ["Pt", "1d", 0.5, 0.5, 0.5], ["Pt", "2h", 0.5, 0.5, 0.2449], ["Pt", "4i", 0, 0.5, 0.1173], ["Pt", "4i", 0, 0.5, 0.3735], ["Sn", "1b", 0, 0, 0.5], ["Sn", "2g", 0, 0, 0.251]], "relaxed_in": "r²SCAN", "starting_structure": "a calculated one from the Alexandria database"}, "values": {"plasma_frequency_eV": 2.57, "rms_fermi_velocity_1e5_m_per_s": 3.22, "resistivity_times_mean_free_path_1e-16_ohm_m2": 26.7, "lowest_plasma_frequency_eV": 1.87, "highest_plasma_frequency_eV": 2.85, "resistivity_times_mean_free_path_along_best_axis_1e-16_ohm_m2": 21.9, "resistivity_times_mean_free_path_along_worst_axis_1e-16_ohm_m2": 47.9, "spin_polarisation_of_current_percent": 26}, "ground_state": {"method": "r²SCAN", "program": "dft", "energy_above_hull_meV_per_atom": 50, "magnetic_order": "ferromagnetic", "kind_of_order_is_decided_in_this_method": false}, "notes_on_the_results": {"notes": ["The plasma frequency is 2.85 eV in the ab plane and 1.87 along c, with a root mean square of 2.57.", "The resistivity times λ is 21.9 × 10⁻¹⁶ Ω m² in the ab plane and 47.9 along c, with a harmonic mean of 26.7.", "The mean plasma frequency is 2.03 eV for the majority spin and 1.56 eV for the minority spin, which add in squares. In these sums the two spins have 0.24 and 0.15 states per eV and atom, with root-mean-square velocities of 3.24 and 3.18 × 10⁵ m/s. With one relaxation time, the current's spin polarisation is 26%, in favour of the majority spin.", "The remaining notes are on the crystal's structure and ground state.", "The magnetic order is undecided, since the lowest states are too close to rank with confidence.", "The ground state leaves out spin–orbit coupling, which is strong on W, and can change or remove the moments, and with them the order and any gap.", "A further run with spin–orbit coupling ended with markedly other moments than the ground state's, which may or may not be the coupling's doing."]}, "run_times": {"this_property": ["r²SCAN single point with band energies, 13 runs (16 atoms, 1,152 k-points, spin-polarised): from 56 s (bands at 327 k-points) to 2.7 min (bands at 320 k-points) on 16 vCPUs, summing to 24 min.", "BoltzTraP2, band interpolation and Boltzmann transport, 5 runs (16 atoms, 22 bands): from 3 s (40 irreducible k-points) to 16 s (1,309 irreducible k-points) on 4 vCPUs (Intel Xeon), summing to 34 s.", "Together these used 6.4 vCPU-hours."]}}